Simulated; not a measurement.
{"reaction": "Ga(iPr)Cl2 → GaHCl2 + propene", "what": "β-Hydride elimination from iPr in dichloro(isopropyl)gallium, in the gas", "ligands": {"iPr": "isopropyl"}, "about": "Each species is calculated as one uncharged molecule in vacuum, in its lowest form found, whatever its form in a real solid, liquid or vapour. Molecules are chosen to fill series, and some have never been made.", "series": ["β-Hydride elimination from iPr in M(iPr)Cl2, in the gas", "β-Hydride elimination from X in GaCl2X, in the gas", "β-Hydride elimination from iPr in Ga(iPr)Z2, in the gas"], "method": {"program": "The DFT code, in Gaussian basis sets, with all electrons and scalar relativity (X2C).", "structures": "Shapes, conformers and spins were searched with the learned potential OrbMol-v2. The lowest few of each spin were then relaxed in PBE0-D3(BJ), which also gave the harmonic vibrations. That used x2c-TZVPPall on C and H, and the energies' basis on other atoms.", "energies": "Single points on those structures, each with a search for lower electronic states, in x2c-TZVPPall (quadruple zeta from K on) with added diffuse functions, and with no counterpoise correction. Open shells are unrestricted, and so is a singlet where that lowers it. Each species has the spin that is lowest in ωB97M-V, which is the main method. ωB97M(2) is a double hybrid.", "CCSD(T)": "On restricted Hartree–Fock orbitals, in x2c-TZVPPall, plus MP2's change on going to x2c-QZVPPall with added diffuse functions. Hf to Hg instead have cc-pwCVTZ-PP and cc-pwCVQZ-PP, with core potentials. The valence is correlated, with any shells just under it, and the rest is frozen. It isn't extrapolated to a complete basis.", "thermal_terms": "An ideal gas at 1 bar, of rigid rotors with PBE0-D3(BJ)'s unscaled harmonic vibrations. The entropy of modes under about 100 cm⁻¹ is damped by Grimme's formula. Only one conformer counts, so entropies and free energies of floppy molecules are rough. All the methods share these terms, and the spin–orbit shift.", "charges_and_bond_orders": "Intrinsic charges and spin populations come from the DFT code's own form of intrinsic atomic orbitals, and bond orders are Wiberg–Mayer indices in similar orbitals.", "spin_orbit_coupling": "Only degenerate radicals' first-order lowering is counted, from their PBE0 orbitals, or for a free atom from the DFT code's built-in PBE atom."}, "check_against_measurements": "This kind of step is unchecked, as the check had no such case. On 16 measured enthalpies of reductive elimination (of H2, CH4, SiH4 or a halogen, mostly from groups 13 and 14), ωB97M-V is off by a mean of 11 kJ/mol (3.7%), and passes the marks that were set beforehand.", "check_of_the_search": "Of 139 random reactions that were searched again, with 2.5 times the effort and other random starts, 0 of 263 species and 2 of 32 saddles came out over 4 kJ/mol lower. The largest fall in a barrier was 41 kJ/mol (13%). The reaction enthalpies moved by a mean of 0.1 kJ/mol (0.04%). That leaves out 1 whose repeat hadn't ended.", "products_less_reactants": {"enthalpy_at_298_K_kJ_per_mol": {"ωB97M-V": 108.8, "PBE0-D3(BJ)": 121.5, "r²SCAN-D4": 113.5, "ωB97M(2)": 112.3, "CCSD(T)": 110.7}, "agreement": "The 5 values agree on its sign. They span 13 kJ/mol, or 12% of ωB97M-V's.", "its_parts_kJ_per_mol": {"ωB97M-V electronic energy": 125.9, "spin–orbit shift": 0.0, "PBE0-D3(BJ) zero-point energy": -17.6, "heating to 298 K": 0.5}, "PBE0-D3(BJ)_entropy_at_298_K_J_per_mol_K": 160, "ωB97M-V_Gibbs_energy_at_1_bar_kJ_per_mol": {"298 K": 61, "500 K": 27, "700 K": -7}, "D3(BJ)_dispersion's_part_of_PBE0's_value_kJ_per_mol": 11.6}, "barrier": {"path": "One step, in the reactant's spin, in which a hydrogen moves from the ligand's β carbon to the centre, through a four-membered ring. No other mechanism was searched, and one may be faster.", "search": "It's the lowest found in 16 tries with the learned potential OrbMol-v2, refined in PBE0-D3(BJ). It was followed downhill to both sides in PBE0-D3(BJ) too.", "check_against_measurements": "A check on 9 measured activation energies (of β-hydride elimination from alkyls of B, Al and Ga, and of the decay of SiH4, Si2H6 and GeH4) missed its marks, as only 5 gave a saddle in PBE0. With ωB97M-V added for such saddles, 9 of the same cases give one, and ωB97M-V is off by a mean of 10 kJ/mol (6.3%), and most on Si2H6, whose saddle lies under its products. Its changes between like molecules are 83% off, and too few are clear for a verdict.", "from_the_separate_reactants_to_the_saddle_without_tunnelling": {"enthalpy_at_298_K_kJ_per_mol": {"ωB97M-V": 194.9, "PBE0-D3(BJ)": 190.4, "r²SCAN-D4": 182.1, "ωB97M(2)": 196.6, "CCSD(T)": 194.5}, "agreement": "The 5 values agree on its sign. They span 15 kJ/mol, or 7% of ωB97M-V's.", "its_parts_kJ_per_mol": {"ωB97M-V electronic energy": 209.5, "spin–orbit shift": 0.0, "PBE0-D3(BJ) zero-point energy": -12.8, "heating to 298 K": -1.8}, "PBE0-D3(BJ)_entropy_at_298_K_J_per_mol_K": -11, "ωB97M-V_Gibbs_energy_at_1_bar_kJ_per_mol": {"298 K": 198, "500 K": 200, "700 K": 201}, "D3(BJ)_dispersion's_part_of_PBE0's_value_kJ_per_mol": -1.8}, "saddle_in_PBE0-D3(BJ)": {"imaginary_wavenumber_cm⁻¹": 866, "breaking": [{"bond": "C–H", "length_Å": 1.672, "order": 0.33}, {"bond": "Ga–C", "length_Å": 2.084, "order": 0.51}], "forming": [{"bond": "Ga–H", "length_Å": 1.667, "order": 0.49}], "moving_hydrogen's_intrinsic_charge_e": -0.08, "centre's_intrinsic_charge_e": 0.72, "atoms_Å": "Ga 0.000 0.000 0.000; C -0.751 -1.537 2.503; C 0.454 -1.101 1.710; C 0.936 -1.896 0.636; H -0.472 -2.256 3.279; H -1.501 -2.007 1.864; H -1.234 -0.691 2.992; H 1.210 -0.521 2.230; H 0.591 -1.285 -0.882; H 0.403 -2.796 0.347; H 1.987 -1.883 0.374; Cl 1.307 1.668 -0.260; Cl -2.107 0.133 -0.309"}}, "rates": {"method": "Transition-state theory for this one path, with no tunnelling or recrossing. It's capped where the step or its reverse would outrun the collisions of hard spheres 5 Å across. It's the forward rate alone, in the high-pressure limit, so a small molecule at a reactor's pressure can be far slower, and a surface far faster. The rates aren't checked against measurements, and an error of 10 kJ/mol changes one 8-fold at 300 °C. The methods share their entropies, whose error can be tenfold too, and isn't in the spread.", "200 °C": {"log10_of_the_rate_per_s": {"ωB97M-V": -9.0, "PBE0-D3(BJ)": -8.5, "r²SCAN-D4": -7.6, "ωB97M(2)": -9.2, "CCSD(T)": -9.0}, "spread_across_methods_in_powers_of_ten": 1.6, "in_ωB97M-V": {"set_by": "the saddle", "ΔH_kJ_per_mol": 194, "log10_of_the_prefactor_of_exp(−ΔH/RT)_per_s": 12.4}}, "300 °C": {"log10_of_the_rate_per_s": {"ωB97M-V": -5.2, "PBE0-D3(BJ)": -4.8, "r²SCAN-D4": -4.0, "ωB97M(2)": -5.3, "CCSD(T)": -5.1}, "spread_across_methods_in_powers_of_ten": 1.3, "in_ωB97M-V": {"set_by": "the saddle", "ΔH_kJ_per_mol": 194, "log10_of_the_prefactor_of_exp(−ΔH/RT)_per_s": 12.5}}, "400 °C": {"log10_of_the_rate_per_s": {"ωB97M-V": -2.4, "PBE0-D3(BJ)": -2.1, "r²SCAN-D4": -1.4, "ωB97M(2)": -2.6, "CCSD(T)": -2.4}, "spread_across_methods_in_powers_of_ten": 1.1, "in_ωB97M-V": {"set_by": "the saddle", "ΔH_kJ_per_mol": 194, "log10_of_the_prefactor_of_exp(−ΔH/RT)_per_s": 12.6}}}, "species": [{"species": "Ga(iPr)Cl2", "name": "dichloro(isopropyl)gallium", "formula": "C3H7Cl2Ga", "spin": "singlet", "starts_relaxed": {"by the learned potential": 24, "by DFT, until clearly higher": 2}, "in_PBE0-D3(BJ)": {"bonds_to_the_centre": [{"ligand": "iPr", "count": 1, "distances_Å": {"Ga–C": 1.958}, "bond_order": 0.85, "relaxed_force_constant_N_per_m": 221, "ligand's_intrinsic_charge_e": -0.18}, {"ligand": "Cl", "count": 2, "distances_Å": {"Ga–Cl": 2.137}, "bond_order": 0.97, "relaxed_force_constant_N_per_m": 231, "ligand's_intrinsic_charge_e": -0.32}], "angles_degrees": {"C–Ga–Cl": [123], "Cl–Ga–Cl": [114]}, "centre's_charge_e": {"intrinsic": 0.82, "Bader": 1.45}, "dipole_moment_D": 3.28, "highest_filled_level_eV": -8.13, "orbital_gap_eV": 6.88, "zero_point_energy_kJ_per_mol": 251.6, "entropy_at_298_K_J_per_mol_K": 404, "strongest_harmonic_infrared_bands_[cm⁻¹,km/mol]": [[390, 35], [424, 101], [3035, 64], [3102, 37], [3127, 28]], "atoms_Å": "Ga 0.000 0.000 0.000; C -0.660 -2.175 1.776; C 0.542 -1.516 1.115; C 1.397 -2.498 0.324; H -0.328 -2.960 2.462; H -1.315 -2.645 1.038; H -1.262 -1.464 2.344; H 1.164 -1.052 1.889; H 0.819 -2.987 -0.463; H 1.774 -3.284 0.985; H 2.254 -2.015 -0.146; Cl 1.214 0.772 -1.580; Cl -1.848 1.043 0.250"}}, {"species": "GaHCl2", "name": "dichlorohydridogallium", "formula": "HCl2Ga", "spin": "singlet", "starts_relaxed": {"by the learned potential": 16, "by DFT, until clearly higher": 3}, "in_PBE0-D3(BJ)": {"bonds_to_the_centre": [{"ligand": "H", "count": 1, "distances_Å": {"Ga–H": 1.528}, "bond_order": 0.89, "relaxed_force_constant_N_per_m": 253, "ligand's_intrinsic_charge_e": -0.14}, {"ligand": "Cl", "count": 2, "distances_Å": {"Ga–Cl": 2.119}, "bond_order": 1.0, "relaxed_force_constant_N_per_m": 253, "ligand's_intrinsic_charge_e": -0.31}], "angles_degrees": {"Cl–Ga–Cl": [115], "Cl–Ga–H": [122]}, "centre's_charge_e": {"intrinsic": 0.76, "Bader": 1.45}, "dipole_moment_D": 1.77, "highest_filled_level_eV": -9.17, "orbital_gap_eV": 7.42, "zero_point_energy_kJ_per_mol": 24.7, "entropy_at_298_K_J_per_mol_K": 300, "strongest_harmonic_infrared_bands_[cm⁻¹,km/mol]": [[135, 7], [412, 23], [440, 158], [607, 68], [2084, 72]], "atoms_Å": "Ga 0.000 0.000 0.000; H 0.403 -0.931 -1.143; Cl -0.056 2.107 -0.217; Cl -0.547 -0.722 1.916"}}, {"species": "propene", "name": "propene", "formula": "C3H6", "smiles": "C=CC", "spin": "singlet"}], "run_times": ["search over shapes, conformers and spins, with the learned potential OrbMol-v2, 3 runs (4 to 13 atoms): 16 to 39 s each on 4 vCPUs (AMD EPYC).", "PBE0-D3(BJ) relaxations and vibrations, in the DFT code (13 atoms): 157 s on 8 vCPUs (AMD EPYC).", "single points in four functionals, with PBE0's charges and bond orders, in the DFT code, 2 runs (13 atoms): 86 to 94 s each on 8 vCPUs (AMD EPYC).", "PBE0-D3(BJ) relaxations and vibrations, in the DFT code, 2 runs (4 to 9 atoms): 12 to 82 s each on 4 vCPUs (AMD EPYC).", "single points in four functionals, with PBE0's charges and bond orders, in the DFT code, 2 runs (4 to 9 atoms): 27 to 36 s each on 4 vCPUs (AMD EPYC).", "CCSD(T) in a triple-zeta basis, and MP2 in a quadruple-zeta one, in the DFT code, 2 runs (13 atoms): 87 to 111 s each on 16 vCPUs (AMD EPYC).", "CCSD(T) in a triple-zeta basis, and MP2 in a quadruple-zeta one, in the DFT code, 2 runs (4 to 9 atoms): 7 to 11 s each on 8 vCPUs (AMD EPYC).", "search for the saddle point, with the learned potential OrbMol-v2 (13 atoms): 160 s on 4 vCPUs (AMD EPYC).", "PBE0-D3(BJ) saddle search and vibrations, in the DFT code (13 atoms): 282 s on 8 vCPUs (AMD EPYC)."]}